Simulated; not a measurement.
{"formula": "VWIrPt", "space_group": "Pmmm", "property": "electric field gradients and quadrupole couplings", "method": {"name": "r²SCAN", "program": "dft", "known_error": "These runs use's own PAW data, which differ from the ground state's."}, "notes": ["The gradients are for atoms at rest. Vzz is the tensor's principal value of largest size. A coupling is the size of eQVzz/h, for the isotope's tabulated quadrupole moment Q (Stone, IAEA, INDC(NDS)-0833, 2021).", "Spin–orbit coupling is left out, which can move the gradients at and beside W, Ir and Pt. In our tests it moved some heavy elements' by next to nothing, and Bi's in Bi₂Se₃ by over half.", "We haven't compared a gradient at W and Pt with measurement, so the known error doesn't cover it."], "caution": "Some of these results are doubtful; see the notes after them.", "structure": {"cell": {"a": 3.818, "b": 3.867, "c": 3.907}, "sites": [["V", "1a", 0, 0, 0], ["W", "1f", 0.5, 0.5, 0], ["Ir", "1g", 0, 0.5, 0.5], ["Pt", "1d", 0.5, 0, 0.5]], "relaxed_in": "r²SCAN", "starting_structure": "a calculated one from the Alexandria database"}, "values": {"sites": {"V": {"Vzz_1e21_V_per_m2": 3.06, "asymmetry": 0.43, "isotope": "51V", "quadrupole_coupling_size_MHz": 3.85, "highest_NQR_line_MHz": 0.809}, "W": {"Vzz_1e21_V_per_m2": -3.57, "asymmetry": 0.29}, "Ir": {"Vzz_1e21_V_per_m2": -7.84, "asymmetry": 0.2, "Vzz_axis": "along c", "isotope": "191Ir", "quadrupole_coupling_size_MHz": 155, "highest_NQR_line_MHz": 77.8}, "Pt": {"Vzz_1e21_V_per_m2": 3.65, "asymmetry": 0.77}}}, "ground_state": {"method": "r²SCAN", "program": "dft", "energy_above_hull_meV_per_atom": 61, "magnetic_order": "none"}, "notes_on_the_results": {"notes": ["By Löwdin's projections in the DFT code, Ir's d orbitals hold 7.92 electrons, and dxy + dx²−y² − (dxz + dyz)/2 − dz² is +0.01, with z along the axis of Vzz. These counts move charge from anions to cations, so they compare only between sites with like neighbours, and to about 0.03 electron. A positive imbalance makes Vzz more positive, but uneven p orbitals, which aren't counted, often outweigh it.", "The gradient at Pt is what is left of large parts that cancel.", "The gradient at Ir is less sure than the known error says.", "At V, W and Pt, a coarser mesh of k-points may change the gradient by up to a quarter, or by 0.04 × 10²¹ V/m² where it is small."]}, "run_times": {"this_property": ["r²SCAN single point with electric field gradients (4 atoms, 17,556 k-points): 2.2 min on 4 vCPUs (Intel Xeon).", "r²SCAN single point with electric field gradients on a coarser k-mesh as a check (4 atoms, 6,750 k-points): 82 s on 4 vCPUs (Intel Xeon).", "r²SCAN single point (4 atoms, 3,456 k-points): 36 s on 4 vCPUs (AMD EPYC).", "Together these used 17 vCPU-minutes."]}}